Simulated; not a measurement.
{"formula": "Sr4Zr3TiO12", "space_group": "P-1", "property": "point defect", "of": {"defect": "F on O's site", "site": ["O", "2i", 0.4424, 0.4916, 0.2592]}, "method": {"name": "HSE06 supercell at one k-point, with the atoms held where r²SCAN left them after a search in PBEsol, and corrected for its size", "program": "VASP 6.6.1, with our DFT code for the band gap and the permittivities, and pydefect 0.10.1 for the correction", "known_error": "Twenty donors' levels were 0.13 eV from measured ones on average, but the eight deeper than 0.1 eV were 0.3 off and the worst 1.2."}, "notes": ["Only the nearest neighbours are listed, so longer bonds may be left out.", "In such a compound of Ti, HSE06's gap may be too wide as well as too narrow, and the levels' depths err with it.", "The remaining notes are on the crystal's structure and ground state.", "In a wide-gap oxide of Ti, V, Nb, Ta, Mo or W, the gap in r²SCAN is typically 0 to 15% below the measured edge of absorption, by our tests."], "caution": "Some of these results are doubtful; see the notes after them.", "structure": {"cell": {"a": 5.736, "b": 5.742, "c": 8.138, "alpha": 89.94, "beta": 89.97, "gamma": 89.94}, "sites": [["Sr", "2i", 0.0022, 0.4805, 0.7416], ["Sr", "2i", 0.4975, 0.9778, 0.7421], ["Zr", "1a", 0, 0, 0], ["Zr", "1b", 0, 0, 0.5], ["Zr", "1e", 0.5, 0.5, 0], ["Ti", "1h", 0.5, 0.5, 0.5], ["O", "2i", 0.0636, 0.9849, 0.2511], ["O", "2i", 0.2023, 0.7017, 0.9663], ["O", "2i", 0.2417, 0.7264, 0.5309], ["O", "2i", 0.2735, 0.241, 0.5287], ["O", "2i", 0.2985, 0.2022, 0.9694], ["O", "2i", 0.4424, 0.4916, 0.2592]], "relaxed_in": "r²SCAN", "starting_structure": "a calculated one from the Materials Project"}, "values": {"host_band_gap_eV": 4.24, "stable_charges": null, "transition_levels": [{"charges": "+1/0", "above_valence_band_eV": null, "below_conduction_band_eV": null}]}, "ground_state": {"method": "r²SCAN", "program": "our DFT code", "energy_above_hull_meV_per_atom": 14, "magnetic_order": "none"}, "notes_on_the_results": {"notes": ["Charges from +1 to −1 were calculated, in a supercell of 80 atoms whose images lie 11.5 Å apart. There, at one mean-value k-point, away from Γ, VASP relaxed twelve defect structures with PBEsol, and then, with r²SCAN, the best at each charge that the defect held. A relaxation stops, often at its first step in the second functional, once it is predicted to gain under 4 meV more in the first or 8 meV in the second, and that gain is counted. One that runs out of steps may have up to 50 meV left. The size correction (after Kumagai and Oba) uses a static permittivity of 65 to over 200 by axis. Of three sites it is on the one that is lowest at a charge of +1, by 0.23 and 0.25 eV in PBEsol. Its other charges were started only there, and on another site its levels may differ. Of the six sites that O has, only three were calculated.", "VASP then ran HSE06 on two of the defect's structures and on the perfect cell, with the atoms held. Those are the states that were stable in r²SCAN or might become so, and the hybrid hasn't tested any other charge. The valence-band top is the perfect cell's highest level, moved by r²SCAN's step from its k-point to the true top, and the gap of 4.2 eV is HSE06's by our DFT code.", "The study in r²SCAN has these doubts. An electron traps itself beside it by 0.32 eV, and in the perfect crystal by 0.28 eV, so the defect hardly binds it, and the energy and levels at a charge of 0 aren't counted. The hybrid ran only on its structures, so a level beside a charge of 0 isn't settled here either.", "As the Fermi level rises through the gap, the defect's charge seems to go from +1 to 0. (+1/0) isn't settled: at a charge of 0, the study in r²SCAN, with self-interaction taken out, traps its electron, and the hybrid binds it less than that study does, and by under 0.6 eV if at all, on a structure from that study. It isn't known whether the defect can turn negative.", "Counting from the valence-band top, the study from r²SCAN's energies, in the same gap, has (+1/0) at 3.92 eV. That study's energy at a charge of 0 isn't plain r²SCAN's, whose self-interaction tends to spread a carrier. The trapped electron's energy is taken from its orbital, as calculated in the same structure without that carrier. Not all of that study's levels are settled.", "At a charge of +1, it has 1 Zr at 2.25 Å, 1 Ti at 2.27 Å and 2 Sr at 2.52 to 2.73 Å, where O had 1 Ti at 1.99 Å, 1 Zr at 2.14 Å and 2 Sr at 2.56 to 2.72 Å.", "With self-interaction taken out, the study in r²SCAN traps an electron 0.32 eV from the conduction-band bottom, at a charge of 0. Methods can differ by half an eV or more on such a carrier, even on one structure.", "At a charge of −1 the extra electrons spread widely from each of the search's usual starting structures that settled in PBEsol, whose conduction band lies too low. So four distorted starting structures were relaxed again at a k-point where that band lies 0.17 eV higher. None gave a settled structure with those electrons localised in the gap. A DX centre isn't ruled out.", "These further numbers aren't settled. A state at a charge of 0 isn't counted, since a carrier is bound less than in r²SCAN with its self-interaction taken out. If it is counted, then by HSE06's own states, at +1 and 0, (+1/0) lies 0.20 eV below the conduction-band bottom.", "No starting structure put a second electron into the first one's distortion, so a state with two may lie lower than any here, which would deepen its level or add one."]}, "run_times": {"this_property": ["Our DFT code, r²SCAN single point (20 atoms, 36 k-points): 22 s on 4 vCPUs (Intel Xeon Platinum 8488C).", "Our DFT code, HSE06 single point (20 atoms, 24 k-points): 62 s on 16 vCPUs (AMD EPYC).", "Our DFT code, r²SCAN single point with band energies (20 atoms, 64 k-points, bands at 4 k-points): 23 s on 4 vCPUs (Intel Xeon Platinum 8488C).", "Our DFT code, r²SCAN DFPT Γ-point phonons, permittivity and Born charges with their ground state (20 atoms, 36 k-points, further k-points of its own for the field's response): 3.0 min on 4 vCPUs (Intel Xeon 6975P-C).", "Our DFT code, r²SCAN DFPT Γ-point phonons with their ground state (20 atoms, 150 k-points): 2.1 min on 16 vCPUs (AMD EPYC).", "pydefect, finite-size charge corrections, 15 runs: 2 to 3 s each on 4 vCPUs (AMD EPYC), summing to 34 s.", "Its runs, timed or not, include those on the perfect crystal, and the semilocal search for the defect's structures."]}}